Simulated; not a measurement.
{"formula": "AgZnGa5", "space_group": "C2/c", "property": "optical response and colour of a metal", "method": {"name": "r²SCAN", "program": "dft", "known_error": "In our tests on 21 metals, its reflectance near 633 nm missed the measured one by 4 percentage points in the median, but by 19 to 28 in copper, TiN and AuAl₂, and in an earlier test by 38 in VN."}, "notes": ["The spectrum is that of independent particles, without local fields or spin–orbit coupling. The free electrons' damping isn't calculated, but taken as 0.1 eV. The transitions between bands are smeared by 0.1 eV, and their lifetimes, which would smooth peaks and dips, are left out.", "A reflectance is a flat surface's at normal incidence, and the colour is that of its mirror reflection in daylight. They and ε are means over polarisations. The film is free-standing and has that mean ε, and the sunlight is AM1.5G. The sphere is far smaller than the wavelength, and a value for a range is a mean over photon energy.", "The lowest plasmon is taken as the first energy at which ε₁ rises through zero with an ε₂ under 2, or under 5 if that zero is sharp. The strongest peak of energy loss can lie far higher. Over 8 eV ε₁ often grazes zero, so the plasmon can be many eV wide, and another zero could have counted. Its energy hasn't been tested against measurement."], "caution": "The crystal's structure or ground state is in some doubt; see the notes after the results.", "values": {"unscreened_plasma_energy_of_free_electrons_eV": 6.12, "least_unscreened_plasma_energy_over_polarisations_eV": 5.95, "polarisation_of_plasmon_and_onset": "none, as they are those of the mean ε", "lowest_plasmon_eV": 13.07, "interband_onset_eV": null, "reflectance_percent": {"450 nm": 85, "550 nm": 85, "633 nm": 84, "650 nm": 84}, "permittivity_at_633_nm": {"ε1": -41, "ε2": 31}, "interband_ε2": {"0.5 eV": 215, "0.75 eV": 146, "1 eV": 100, "1.25 eV": 71, "1.5 eV": 53, "2 eV": 29, "3 eV": 8.5, "5 eV": 2.2}, "plasmonic_quality_−ε1/ε2_at_633_nm": 1.3, "colour_CIELAB": {"L*": 94, "a*": 0, "b*": 0, "C*": 1}, "sunlight_absorbed_by_an_opaque_piece_percent": 16, "daylight_through_a_10_nm_film_percent": 10, "width_of_hyperbolic_range_eV": 0.0, "absorption_of_a_small_sphere_in_water_um2_per_um3": {"400 to 700 nm": 4.9, "700 to 1350 nm": 1.4}, "mean_interband_ε2_from_800_to_2500_nm": 109}, "structure": {"cell": {"a": 4.923, "b": 15.789, "c": 6.489, "beta": 89.98}, "sites": [["Ag", "4e", 0, 0.0794, 0.25], ["Zn", "4e", 0, 0.3154, 0.25], ["Ga", "4e", 0, 0.6415, 0.25], ["Ga", "8f", 0.0076, 0.2002, 0.9526], ["Ga", "8f", 0.2047, 0.4572, 0.0954]], "relaxed_in": "r²SCAN", "starting_structure": "a calculated one from the Alexandria database"}, "ground_state": {"method": "r²SCAN", "program": "dft", "energy_above_hull_meV_per_atom": 134, "magnetic_order": "none"}, "notes_on_the_results": {"notes": ["The free electrons' plasma energy is 6.12 eV (6.3 along b, 6.1 at 4° from c and 6.0 nearly perpendicular to the bc plane). With the transitions between bands, the lowest plasmon lies at 13.07 eV, where the mean ε₁ rises through zero and ε₂, with the free electrons' part, is 0.43.", "The mean ε₂ of the transitions between bands is already over 1 at 0.3 eV, the lowest energy that is looked at, so no onset is given. A clear window, in which it stays under 1 just above the plasmon, is looked for only where the plasmon lies under 5 eV.", "The absorption of a small sphere of it in water has no strong, clear peak between 0.5 and 5 eV, but rises to 78 μm² per μm³ by 5 eV. The sphere's plasmon needs ε₁ near −3.5 and a small ε₂.", "The remaining notes are on the crystal's structure and ground state.", "Started from a learned potential's guess instead, DFT relaxes the crystal into another form, with space group C2/c and 18.26 Å³ per atom, which is 31 meV per atom lower, and which the energy above the hull doesn't count."]}, "run_times": {"this_property": ["r²SCAN single point with independent-particle optics (14 atoms, 240 k-points, 120-point k-mesh for the optics, 173 bands, k·p interpolation between the k-points): 66 s on 16 vCPUs (Intel Xeon)."]}}